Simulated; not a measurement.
{"fragment": "AlH(CH3)", "formula": "AlCH4", "covered_by": "CH3*, 10 in the cell, or 6.8 a nm²", "face": "θ-CuAl₂(001)", "about": "Part of a network of reactions for the thermal atomic layer deposition of CuAl2 on itself. The slab was cut from the crystal at rev-vdW-DF2's lattice (a = 6.044, c = 4.870 Å), and is 7.1 Å thick, with its lowest 55% of atoms held and Al outermost. In rev-vdW-DF2 it had the lowest surface energy of 29 endings of 9 low-index faces that aren't polar, each in its smallest cell, at chemical potentials midway between those of the film's equilibria with its two neighbouring solids. In rev-vdW-DF2's tests of this slab with Cl, CO and an adatom, a finer k-mesh than the energies' moved an energy of adsorption by up to 0.07 eV (5.8%), a wider cell (where the site was the same) by 0.02 eV (1.8%), and more held layers by 0.10 eV (8.0%), where the percentages are of those energies' mean size. The film is taken to be this form of the crystal, though it may grow in another, or be amorphous.", "method": "Plane-wave PAW DFT in our DFT code. rev-vdW-DF2 made the structures and vibrations, from starts that learned potentials proposed, and r²SCAN+rVV10, optB88-vdW and RPBE are single points on those structures. optB88-vdW is close kin to rev-vdW-DF2, so their agreement shows little. RPBE has no dispersion, so it binds large fragments too weakly, to the slab and to each other. A star marks what is adsorbed. Energies are electronic, with no zero-point energy unless they say so. PET-MAD ran with D3 dispersion. The slab is Al64Cu24, with its lowest 48 atoms held, in a cell of 1.46 nm² by 25 Å, with a dipole correction. Its k-mesh is 3×3 for structures and 3×3 for energies, which are extrapolated from a Gaussian smearing of 0.2 eV. Each energy had a search for lower electronic states. rev-vdW-DF2's also tested for a magnet, and the other methods have spin only where it found one. In a bond or a structure the slab's atoms are marked (s) and the layer's (l), and z is from the slab's highest atom under the layer alone. Atoms count as bonded within 1.22 times the sum of their covalent radii plus 0.1 Å, and hollows of different stacking aren't told apart. Wavenumbers are with the slab held still, so by the reduced mass the stretch of a bond to one of its atoms is too low, by up to about half where that atom is much the lighter. The layer is held still too, so the stretch of a heavy atom's bond to one of its light atoms can be several times too low. The layer's copies are spectators, and whatever the equation names is added to them. Every structure has that same count, which stay whole on the slab but are arranged anew, and its energy is taken against the layer alone, as its own search arranged it, which needn't be the lowest way. What is added can squeeze the spectators into the rest of a small cell, which can cost more than on a wide face at this coverage. Only a metal atom that is added, bare or in a complex, may bond to spectators, and not if one of its ligands is their like. Any other bond to one counts as another species, and so as another step. Whether such a layer would form, or last at a process's temperature, isn't tested here.", "the_layer_alone_in_rev-vdW-DF2": {"copies_by_their_bonds": {"C to 1 Al": 10}, "it_rebuilds_the_face": "It moves atoms of the slab by up to about 0.9 Å."}, "known_errors": ["Against 9 binding energies of H, O and small molecules on Ru, Rh and Ir, derived from measurements, the mean absolute error was 0.33 eV (29% of the mean size) in rev-vdW-DF2, 0.49 (43%) in r²SCAN+rVV10, 0.33 (29%) in optB88-vdW and 0.29 (25%) in RPBE. In rev-vdW-DF2, all of them were too strong. RPBE's error is mostly that of NH₃ and two alkanes, which it binds too weakly or not at all. In rev-vdW-DF2, 7 differences between them of over 0.2 eV (0.61 on average) were 25% off, and 100% had the right sign. So rev-vdW-DF2 missed our pass mark (0.2 eV and 25%, with differences under 50% off and 85% right in sign). Trends between faces are barely tested. No measured case had a halogen, a precursor or a large ligand, or was on Mo or a compound.", "In all 26 whole reactions that were checked against tabulated enthalpies (of metal halides, carbonyls and RuO₄), all four methods put the way from the gaseous precursor to the film too far uphill, by a mean 1.6 to 1.9 eV a molecule (47% to 57% of the mean size). Their spread doesn't show this error, and how it's shared among the steps is unknown.", "That check is of clean faces. Among spectators only two values were checked, water's binding among O on Ru and CO's barrier to burning among O on Rh (with 0.44 of a layer, against the measured 0.5), and the mean absolute error was 0.18 eV (20% of the mean size) in rev-vdW-DF2, 0.33 (37%) in r²SCAN+rVV10, 0.18 (21%) in optB88-vdW and 0.27 (30%) in RPBE. These are too few for a pass.", "A lower arrangement may exist. A fragment that is no step's reactant has seldom had such a start.", "Of 161 random states and tops on covered faces, a search twice as long from another seed found one lower by over 0.1 eV for 29 (18%), by 1.12 eV at most, and only a higher one for 25. It found one for 1 of the 2 that had none.", "In 14 random cases with no spin in the narrower cells, VASP's r²SCAN+rVV10 gave the saddles' heights over their two ends within 0.008 eV of this program's on average (1.0% of their mean size), and 0.04 eV at worst."], "search": "The learned potential PET-MAD relaxed 64 starts, and then 32 changes to the lowest. Some were set aside, as it bonded to a spectator (16 starts); a spectator rose out of contact with the slab (14 starts); it broke up (1 start). Another learned potential relaxed the lowest again. DFT relaxed 3 of the proposed structures.", "reaction": "Al(solid) + CH4(g) → AlH(CH3)*", "its_energy_eV": {"covered": {"rev-vdW-DF2": 0.46, "r²SCAN+rVV10": 0.39, "optB88-vdW": 0.36, "RPBE": 1.3, "range": "0.94 eV, 150% of their mean size (0.10 eV without RPBE)", "signs": "agree"}, "clean": {"rev-vdW-DF2": 0.0, "r²SCAN+rVV10": 0.04, "optB88-vdW": -0.22, "RPBE": 0.23}}, "rise_from_the_clean_face_eV": {"rev-vdW-DF2": 0.46, "r²SCAN+rVV10": 0.36, "optB88-vdW": 0.58, "RPBE": 1.07, "range": "0.71 eV, 115% of their mean size (0.22 eV without RPBE)", "signs": "agree"}, "in_rev-vdW-DF2": {"bonded": "Al to 4 Al and 1 Cu; H to 1 Al", "bonded_on_the_clean_face": "Al to 3 Al; H to 1 Al", "bonds_to_the_slab_Å": {"Al1–Cu(s)": [2.51], "Al1–Al(s)": [2.62, 2.73, 2.96, 3.12], "H6–Al(s)": [1.75]}, "own_bonds_Å": {"Al1–C2": 1.97, "C2–H3": 1.1, "C2–H4": 1.1, "C2–H5": 1.1, "Al1–H6": 1.73}, "bader_charge_e": 0.15, "bader_charges_e": {"Al1": 1.66, "C2": -0.71, "H3": 0.02, "H4": 0.01, "H5": 0.02, "H6": -0.83}, "work_function_eV": {"the_layer_alone": 4.59, "with_it": 4.57}, "wavenumbers_cm-1": "85 111 123 144 179 208 527 615 635 641 1159 1228 1349 1390 1392 2933 3009 3029", "to_the_nearest_spectators_Å": ["H4–H(l) 2.25", "H6–H(l) 2.31", "H6–H(l) 2.38"], "structure_Å": "Al1 0.00 0.00 0.93; C2 -0.71 0.39 2.73; H3 0.14 0.44 3.44; H4 -1.26 1.33 2.78; H5 -1.37 -0.43 3.05; H6 0.61 -1.61 1.05; Cu(s) -0.38 -0.05 -1.55; Al(s) -2.60 -0.76 -0.62; Al(s) -1.19 2.14 -0.73; Al(s) 0.53 -2.19 -0.60; Al(s) 1.94 0.84 -0.62; H(l) -3.34 1.91 2.13; H(l) 2.63 -1.75 2.16; H(l) 1.08 -3.68 2.13"}, "notes_on_the_results": {"doubts": ["AlH(CH3)*, with the layer, moves an atom of the slab by about 0.8 Å, so it doesn't simply lie on the face as that was cut."]}, "run_times": ["a search for a fragment's layers with the learned potential PET-MAD (168 atoms): 4,429 s on 16 vCPUs (AMD EPYC).", "anneals by molecular dynamics, and relaxations with a learned potential, and not DFT (128 atoms): 102 s on one shared H100.", "relaxations with a learned potential, and not DFT, 2 runs (128 to 134 atoms): 1 to 2 s each on one shared H100.", "rev-vdW-DF2 relaxation of a slab in our DFT code, 8 runs (128 to 134 atoms): 74 to 489 s each on 16 vCPUs (AMD EPYC, Intel Xeon).", "rev-vdW-DF2 single point on a slab in our DFT code, with a search for lower electronic states, 4 runs (128 to 134 atoms): 90 to 259 s each on 16 vCPUs (AMD EPYC, Intel Xeon).", "a search for a fragment's poses with the learned potential PET-MAD (94 atoms): 311 s on 16 vCPUs (AMD EPYC).", "a search for a fragment's poses among spectators with the learned potential PET-MAD (134 atoms): 1,128 s on 16 vCPUs (Intel Xeon).", "r²SCAN+rVV10 single point on a slab in our DFT code, with a search for lower electronic states, 2 runs (128 to 134 atoms): 366 to 405 s each on 16 vCPUs (Intel Xeon).", "optB88-vdW single point on a slab in our DFT code, with a search for lower electronic states, 2 runs (128 to 134 atoms): 42 to 50 s each on 16 vCPUs (AMD EPYC, Intel Xeon).", "RPBE single point on a slab in our DFT code, with a search for lower electronic states, 2 runs (128 to 134 atoms): 40 to 181 s each on 16 vCPUs (AMD EPYC, Intel Xeon).", "rev-vdW-DF2 force constants of an adsorbate by finite differences in our DFT code (134 atoms): 878 s on 16 vCPUs (AMD EPYC)."]}